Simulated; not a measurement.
{"title": "Dissociative adsorption, on bare α-quartz SiO₂(0001), closed by siloxane bridges: H₂S dissociates at a bond to H", "sort": "dissociative adsorption", "process": "Steps of this sort occur in chemical vapour and atomic layer deposition. These molecules and this surface are one of many combinations that were calculated for comparison, and need not be a working process.", "equation": "H₂S → SH* + H*", "notation": "A star marks what is bound to the surface.", "surface": "bare α-quartz SiO₂(0001), closed by siloxane bridges", "molecules": ["H₂S, hydrogen sulfide"], "series": [{"series": "on several surfaces: H₂S dissociates at a bond to H", "what_changes": "the surface", "here": "bare α-quartz SiO₂(0001), closed by siloxane bridges"}, {"series": "on bare α-quartz SiO₂(0001), closed by siloxane bridges: HY dissociates at a bond to H", "what_changes": "the molecule HY", "here": "H₂S"}], "method": {"slab": "The slab was cut from the bulk crystal, with five planes of Si. Its lowest layers are held at the bulk's places, and their cut bonds are capped with OH. Its top was annealed with the learned potential PET-MAD-S 1.6, and r²SCAN+rVV10 then chose among several forms. The cell has r²SCAN+rVV10's own lattice constants. Its highest filled level lies at its back. For this record DFT relaxed all but the 56 held atoms of the slab's 126 (Si₃₅H₁₄O₇₇), in a periodic cell of 12.88 by 12.88 Å at 120° (1.44 nm²) that is 25 Å high. Any DFT that went into making the slab beforehand, as for its lattice constants, was done in our DFT code, another plane-wave PAW code.", "dft": "Plane-wave PAW DFT in VASP 6.6.1, with a cutoff of 500 eV, the Γ point alone, Gaussian smearing of 0.01 eV and a dipole correction. Each gas is one molecule in a box, at the same cutoff. The PAW datasets are VASP's H_GW, O_GW_new, S_h and Si, whose projectors are applied in real space on slabs. Structures were converged on r²SCAN+rVV10's own forces, to 0.03 eV/Å unless a doubt says otherwise, by our optimiser, in which a learned potential only chooses the next point. Each energy is then a single point from a fresh start, with its total moment held at a whole number. Where a closed shell on a slab had orbitals that polarise easily, or a narrow gap, a start with opposed moments was tried too, and a triplet if that won, if the gap was narrow or, in r²SCAN+rVV10, if one atom had filled and empty levels close together. A molecule with a small gap was tried at other total moments. Other methods began from r²SCAN+rVV10's moments, and on a slab kept an open shell's total. The lowest state is given, and that search can miss a lower one. The values in HSE06-D3(BJ), rev-vdW-DF2 and RPBE are such single points on r²SCAN+rVV10's structures, and not those methods' own minima or saddles. RPBE has no dispersion term, so can put a state that dispersion binds, as it does a large adsorbed molecule, far too high. Short launches in RPBE start each run, seed its spins, and print the charges of r²SCAN+rVV10's orbitals, which they then hold still. Their energies and forces, of which VASP can warn, aren't used.", "search": "Paths were searched with the potential PET-MAD (PET-MAD-S 1.6, learned from r²SCAN without spin), with D3(BJ) added. From 2 choices of reacting atoms it relaxed 160 poses with the bonds half made, tried to climb from 5 of them to saddles, and drove the bonds from 52 other starts, and found 52 paths, repeats included. A second learned potential made 68 further searches for saddles and relaxed 200 poses of the adsorbed gas. One of the lowest paths was then tried in DFT. Each saddle has a negative curvature in DFT, and was followed down on both sides. A lower path, or another reaction altogether, may exist. Any barrier between the gas and the path's start wasn't searched for in DFT.", "clusters": "A value “on a cluster” is the slab's in HSE06-D3(BJ), plus the named method's less HSE06-D3(BJ)'s on H8O4SSi2, which is cut from each structure around the reacting atoms, with H on its 6 cut bonds. A gas is its own cluster. Those runs are PySCF's, all-electron and scalar-relativistic (X2C), with density fitting and no counterpoise correction. The functionals are in x2c-TZVPPall with added diffuse functions, and the VV10 and rVV10 terms are evaluated on densities that were converged without them. CCSD(T) is on restricted Hartree–Fock orbitals in x2c-TZVPPall, with a frozen core, and without the empty natural orbitals that MP2 and HSE06 hardly fill. MP2 adds those orbitals and the step to x2c-QZVPPall with diffuse functions, without extrapolating. Whatever the cluster leaves out, such as most of a molecule's binding by dispersion, stays the hybrid's. In six other cases, ωB97M-V's values on a cluster lay a mean 0.07 eV (6%) from its values on the whole slab in our DFT code, mostly binding more, and 0.19 eV (25%) for one adsorption.", "zero_point_terms": "They are harmonic, from the vibrations of 9 atoms at and around the reacting bonds, with all the others held. Each is for r²SCAN+rVV10's own states, and needn't suit a method whose value is between others. DFT's are from central differences of 0.03 Å, which soften the turning of an X–H, so that a free H₂'s or HF's reads up to about 200i cm⁻¹. "}, "known_errors": ["This sort of step missed our check against measurements. Against 2 measured activation energies of water's and methanol's sticking on Si(001), with zero-point terms added, r²SCAN+rVV10 was off by 0.45 eV on average (123% of their mean size), and too low in each. On the same structures the error was 0.27 eV (74%) in HSE06-D3(BJ), 0.33 eV (92%) in rev-vdW-DF2, 0.15 eV (40%) in RPBE. An apparent activation energy of sticking is only a rough measure of the saddle's energy from the gas. No precursor was checked. These checks, and any counts of repeated searches, are from calculations in our DFT code, another code. On our DFT code's structures for 81 cases, VASP's barriers and energies differed from that code's by a mean 0.016 eV in r²SCAN+rVV10 (1.4% of their mean size), by 0.009 eV or less in HSE06-D3(BJ) and RPBE (under 1%), and by 0.031 eV in rev-vdW-DF2 (3%). In the 38 quickest of 64 cases that were repeated whole, r²SCAN+rVV10's values differed by a median 0.013 eV (1%). But three of those searches ended with another path or site, and had values up to fourfold, or 1.5 eV, apart.", "In 97 random steps of this kind, searched with one potential, a second search with twice the tries found a path more than 0.1 eV lower, or one with no barrier, in 16, where barriers averaged 0.9 eV. Three slower ones hadn't ended, and neither search can find a mechanism that wasn't among its routes.", "In our DFT code, a finer k-mesh moved barriers and reaction energies by under 0.01 eV on average (under 1%), and by 0.17 eV at most.", "Energies are electronic ones, extrapolated to no smearing, with no zero-point, thermal or entropy terms and no spin–orbit coupling. They hold for this slab and coverage, and the slab's size wasn't varied for this case."], "doubts": ["This face is a dense and perfect network, which holds both Si atoms of an opened bridge close together. So a high energy here is probably mostly strain, and says little about an amorphous film's siloxane bridges.", "Some of these results are doubtful; see the notes after them."], "reacting_bonds": {"site_and_mechanism": "with the molecule's H brought to an O atom bonded to two Si, and its S to a Si atom bonded to four O, across the bond between those", "bonds_to_form": ["H128–O81", "S127–Si69"], "bonds_to_break": ["H128–S127", "O81–Si69"]}, "outcome": "One saddle was found on the path. After that the atoms had to be dragged into the product's bonding, and fell out of it when they were let go, so the path's end is no minimum. The path's end lies 0.24 eV above the saddle, so the whole step needs more than its barrier.", "values": [{"quantity": "barrier, for a part of the step", "definition": "The energy of the saddle less that of the path's start.", "eV": {"r²SCAN+rVV10": 2.25, "CCSD(T) on a cluster": 2.45, "HSE06-D3(BJ)": 2.26, "rev-vdW-DF2": 2.13, "RPBE": 2.5, "ωB97M-V on a cluster": 2.3}, "agreement": "The slab's 3 methods with dispersion span 0.13 eV, or 6% of r²SCAN+rVV10's value.", "zero_point_term_to_add_eV": {"r²SCAN+rVV10": 0.08}}, {"quantity": "saddle's energy from the gas, for a part of the step", "definition": "The energy of the saddle less that of the reactants apart. It's negative where the saddle lies below the gas's level.", "eV": {"r²SCAN+rVV10": 2.07, "CCSD(T) on a cluster": 2.24, "HSE06-D3(BJ)": 2.03, "rev-vdW-DF2": 1.96, "RPBE": 2.57, "ωB97M-V on a cluster": 2.1}, "agreement": "The slab's 3 methods with dispersion agree on the sign, and span 0.11 eV, or 5% of r²SCAN+rVV10's value. RPBE, without dispersion, has the same sign as r²SCAN+rVV10.", "zero_point_term_to_add_eV": {"r²SCAN+rVV10": 0.11}}, {"quantity": "adsorption energy", "definition": "The energy of the path's start less that of the reactants apart. It's negative where the gas binds, before it reacts. Only places near the reacting sites were searched.", "eV": {"r²SCAN+rVV10": -0.18, "CCSD(T) on a cluster": -0.21, "HSE06-D3(BJ)": -0.23, "rev-vdW-DF2": -0.17, "RPBE": 0.07, "ωB97M-V on a cluster": -0.21}, "agreement": "The slab's 3 methods with dispersion agree on the sign, and span 0.06 eV, or 33% of r²SCAN+rVV10's value. RPBE, without dispersion, has the opposite sign to r²SCAN+rVV10.", "zero_point_term_to_add_eV": {"r²SCAN+rVV10": 0.03}}, {"quantity": "reaction energy to the lowest product found", "definition": "The same equation's energy, to the lowest product of a separate search over sites and conformers, which was built by rule and relaxed by DFT. No path to that product was calculated. This case's series take this value. Its route or site, before it relaxed: with the molecule's S on a top Si that has turned outwards, and its H on the O that lay beneath that Si. In it O56 is bonded to H128 and Si49; Si91 is bonded to O126, O84, O76 and S127; S127 is bonded to H129 and Si91; H128 is bonded to O56.", "eV": {"r²SCAN+rVV10": -0.47, "HSE06-D3(BJ)": -0.49, "rev-vdW-DF2": -0.54, "RPBE": -0.32}, "agreement": "The slab's 3 methods with dispersion agree on the sign, and span 0.07 eV, or 15% of r²SCAN+rVV10's value. RPBE, without dispersion, has the same sign as r²SCAN+rVV10."}], "notes": ["Where two minima follow each other on the path, the saddle between them wasn't located. They can differ in conformation or in bonding.", "No rate is given, since the barrier or the vibrations that were calculated don't support one.", "HSE06-D3(BJ)'s exact exchange is on VASP's coarser grid (PRECFOCK = Fast). "], "states": {"about": "All of these are r²SCAN+rVV10's, unless a key names another method. An atom's number is its place in the cell, and a bonded neighbour is any atom within about 1.3 times the sum of the covalent radii, which at a saddle can be a mere contact. Energies count from the surface before the step, with any arriving gas far away. An imaginary wavenumber is from DFT's curvature along a direction that the optimiser's model gave, so its size is roughly a lower limit. Stiff vibrations are the harmonic ones above 1300 cm⁻¹, of the atoms around the reacting bonds alone. A slab's gap and edges are those of the whole thin slab at its k-points, surface states and underside included, so they aren't the material's own. Where a molecule has no bound empty level, its LUMO is a state of its box. The dipole is the whole cell's, and is positive where its positive end is on top. Bader's charges are from VASP's smooth valence density, in basins that critic2 found, and in tests lay up to 0.23 e from those of our DFT code (about 6% of Si's, and 10% of H's). ", "in_order": [{"state": "the surface before the step", "is": "a minimum", "lengths_Å": {"O81–Si69": 1.61}, "bonded_neighbours_Å": {"Si69": "O76 1.60, O125 1.61, O81 1.61, O60 1.62", "O81": "Si69 1.61, Si88 1.61"}, "bader_charges_e": {"Si69": 3.24, "O81": -1.61}, "gap_eV": {"r²SCAN+rVV10": 6.52, "HSE06-D3(BJ)": 7.71}, "band_edges_from_the_vacuum_eV": {"r²SCAN+rVV10": {"highest_filled": -8.78, "lowest_empty": -2.26}, "HSE06-D3(BJ)": {"highest_filled": -9.71, "lowest_empty": -2.0}}, "dipole_e_Å": -0.36}, {"state": "the arriving gas", "is": "a molecule of H₂S", "lengths_Å": {"H128–S127": 1.34}, "stiff_vibrations_per_cm": [2692, 2705], "bonded_neighbours_Å": {"S127": "H128 1.34, H129 1.34", "H128": "S127 1.34"}, "bader_charges_e": {"S127": 0.12, "H128": -0.06}, "homo_lumo_gap_eV": {"r²SCAN+rVV10": 6.15, "HSE06-D3(BJ)": 6.45}}, {"state": "the path's start", "is": "a minimum", "energy_eV": -0.18, "lengths_Å": {"H128–O81": 4.44, "S127–Si69": 4.83, "H128–S127": 1.34, "O81–Si69": 1.61}, "stiff_vibrations_per_cm": [2689, 2707], "bonded_neighbours_Å": {"Si69": "O76 1.60, O125 1.61, O81 1.61, O60 1.62", "O81": "Si69 1.61, Si88 1.62", "S127": "H129 1.34, H128 1.34", "H128": "S127 1.34"}, "bader_charges_e": {"Si69": 3.24, "O81": -1.62, "S127": 0.08, "H128": -0.05, "sum over the atoms from the gas": 0.01}, "gap_eV": {"r²SCAN+rVV10": 4.02, "HSE06-D3(BJ)": 4.89}, "dipole_e_Å": -0.56}, {"state": "intermediate 1", "is": "a minimum", "energy_eV": -0.16, "lengths_Å": {"H128–O81": 2.61, "S127–Si69": 4.02, "H128–S127": 1.34, "O81–Si69": 1.61}}, {"state": "the saddle", "is": "a saddle", "energy_eV": 2.07, "lengths_Å": {"H128–O81": 0.98, "S127–Si69": 2.24, "H128–S127": 2.39, "O81–Si69": 1.86}, "angles_deg": {"S127–H128–O81": 98, "Si69–O81–H128": 113, "H128–S127–Si69": 63, "O81–Si69–S127": 82}, "imaginary_wavenumber_per_cm": 238, "stiff_vibrations_per_cm": [2717, 3600], "bonded_neighbours_Å": {"Si69": "O76 1.63, O125 1.64, O60 1.74, O81 1.86, S127 2.24", "O81": "H128 0.98, Si88 1.70, Si69 1.86", "S127": "H129 1.34, Si69 2.24", "H128": "O81 0.98"}, "bader_charges_e": {"Si69": 3.15, "O81": -1.53, "S127": -0.65, "H128": 0.69, "sum over the atoms from the gas": 0.02}, "gap_eV": {"r²SCAN+rVV10": 4.13, "HSE06-D3(BJ)": 4.98}, "dipole_e_Å": -0.38}, {"state": "intermediate 2", "is": "a minimum", "energy_eV": 2.03, "lengths_Å": {"H128–O81": 0.98, "S127–Si69": 2.21, "H128–S127": 2.48, "O81–Si69": 1.89}}, {"state": "the path's end", "is": "no minimum, but the point to which the atoms were dragged", "energy_eV": 2.31, "lengths_Å": {"H128–O81": 0.97, "S127–Si69": 2.16, "H128–S127": 2.61, "O81–Si69": 2.38}}]}, "structures": {"about": "Positions in Å of the reacting groups and the atoms that hold them, with the vacuum along +z. The slab is periodic in its plane, so two bonded atoms may be printed a cell apart. The minima and saddles are r²SCAN+rVV10's.", "the path's start": "O60 6.79 5.03 11.69; Si69 6.91 5.10 13.30; O76 7.94 6.26 13.71; O81 5.46 5.38 13.93; Si88 4.18 4.62 13.29; O125 7.44 3.68 13.85; S127 4.98 7.57 16.97; H128 4.85 8.86 16.63; H129 5.12 7.20 15.69", "the saddle": "O60 6.45 4.83 12.02; Si69 6.77 5.04 13.72; O76 7.90 6.20 13.55; O81 5.08 5.79 13.64; Si88 3.92 4.71 13.02; O125 7.39 3.53 13.86; S127 6.40 5.19 15.92; H128 4.80 6.21 14.48; H129 7.11 4.11 16.27"}, "notes_on_the_results": {"doubts": ["At the saddle none of the step's own bonds is clearly forming or breaking: each is either well beyond a bond's length or little changed by the unstable mode, in which S127 moves most. So it's either a very loose saddle or that of another motion on the way, such as a group's turning. Values that rest on it are this path's, and a better path may lie lower.", "The path cuts one of the face's top bridges. The Si–O bond beneath a top Si was only tried as a product, with no path to it."]}, "run_times": ["search for the step's paths with the learned potential PET-MAD and D3(BJ) (129 atoms): 3,952 s on 16 vCPUs (AMD EPYC).", "first guesses at the step's saddles with the learned potential PET-MAD and D3(BJ) (129 atoms): 372 s on 16 vCPUs (AMD EPYC).", "searches for saddles and their ends with a learned potential, and not DFT, 2 runs (129 atoms): 4 to 184 s each on one shared H100.", "relaxations with a learned potential, and not DFT, 2 runs (129 atoms): 31 to 51 s each on one shared H100.", "checks of the proposed structures with the learned potential PET-MAD and D3(BJ) (129 atoms): 27 s on 8 vCPUs (AMD EPYC).", "search for the lowest product with the learned potential PET-MAD and D3(BJ) (129 atoms): 498 s on 16 vCPUs (AMD EPYC).", "single points of a molecule or a capped cluster in HSE06-D3(BJ), ωB97M-V, r²SCAN+rVV10, in a triple-zeta basis, in PySCF, 4 runs (3 to 15 atoms): 9 to 92 s each on 8 vCPUs (AMD EPYC, Intel Xeon).", "CCSD(T) of a molecule or a capped cluster in a triple-zeta basis, with MP2 in a quadruple-zeta one, in PySCF, 2 runs (3 to 12 atoms): 7 to 164 s each on 8 vCPUs (AMD EPYC, Intel Xeon).", "CCSD(T) of a molecule or a capped cluster in a triple-zeta basis, with MP2 in a quadruple-zeta one, in PySCF, 2 runs (15 atoms): 203 to 329 s each on 16 vCPUs (AMD EPYC, Intel Xeon)."]}